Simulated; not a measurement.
{"property": "capture of carriers at a defect's level", "host": "α-Al₂O₃", "formula": "Al2O3", "space_group": "R-3c", "defect": "Ca on a site of Al next to Zn on a site of Al", "symbol": "Ca_Al–Zn_Al", "level": "(-1/-2)", "series": ["Capture at the levels of Ca_Al–Zn_Al in α-Al₂O₃", "Capture at the (-1/-2) level of Ca_Al in α-Al₂O₃, alone and with a neighbouring defect", "Capture at the (-1/-2) level of Zn_Al in α-Al₂O₃, alone and with a neighbouring defect"], "method": "Every value is calculated by DFT, and not measured, in our plane-wave PAW DFT code. Each is under its method's name: the screened hybrid HSE06; DD-r²SCAN, which is r²SCAN with a share of 1/ε∞ = 0.322 of unscreened exact exchange; the middle-range hybrid HISS; or plain r²SCAN, whose gap is too narrow. The cell has 190 sites, on r²SCAN's lattice, with one mean-value k-point and smooth cutoffs centred on 510 eV (HSE06 and HISS) and 540 eV (DD-r²SCAN and r²SCAN). Each charge's start came from a search of many sites, shapes and spins in r²SCAN and HSE06, on an earlier build. HSE06 relaxed those starts. To find two states that a downhill path joins, one charge's structure is then given the other charge and relaxed. Each method relaxed both states at those spins, and followed each along the line through the minima, with closed shells kept unpolarised. Lower electronic states were searched for at both minima's structures, and not at the other points. The points take a looser SCF tolerance than the default, which moved a test's energy by under 0.2 meV. Where the carrier leaves its orbital on the defect, the difference of the two curves is extended as a straight line. Levels have Kumagai and Oba's correction (Phys. Rev. B 89, 195205), and count from that method's own band edges. The ions beyond the cell are added, as a second vibration that a point charge displaces, to the relaxation energies, Huang–Rhys factors, light, barriers and cross-sections. Cross-sections follow Alkauskas, Yan and Van de Walle (Phys. Rev. B 90, 075202), on each method's anharmonic curves. All take HSE06's electron–phonon coupling with the bands within 26 meV of the edge, uncorrected for the cell's charge, and a point charge's Sommerfeld factor at HSE06's harmonic mean mass. That analysis is by our own code. There is no spin–orbit coupling, dispersion term, vibrational entropy or narrowing of the gap by vibrations.", "lab_check": {"result": "This kind missed most of the marks that were set before it was compared with measurements. Only its levels passed. The figures are HSE06's, mostly for Si, Ge and GaN, and no gate oxide or silicon nitride was checked.", "levels": "Passed in HSE06 and DD-r²SCAN, and missed in the other two. 55 of 57 were found, and missed by 0.13 eV on average (10% of the gap), and by up to 0.67. DD-r²SCAN's missed by 0.13, HISS's by 0.18 and r²SCAN's by 0.28. Differences within a host missed by 0.14 eV, which is 90% of their mean size, though those over 0.2 eV had the right sign in 93% of pairs. The only three in oxides (Ga₂O₃ and ZnO) were all about 0.4 eV too shallow (34 to 71% of their depth). HSE06's gaps of GaN and AlN are 8% too narrow, and the other hybrids' 5 to 16% too wide. Oxides' gaps may be further off.", "relaxation_energies": "Missed. 20 were too large by 0.17 eV on average (53% of the measured mean), as an offset and not a factor, and the other hybrids' were larger still. In GaN about 0.07 eV of that comes from how the measured ones are defined. Changes within a host were good to 28%, and those over 0.1 eV had the right sign in 96% of pairs. Ten phonon energies were 37% too low, largely as they leave out the ions beyond the cell.", "light": "Missed. All 16 energies were too low, by 0.45 eV on average (17%; DD-r²SCAN's missed by 12% and HISS's by 11%) and by up to 1.3 in ZnO, though changes over 0.2 eV within a host all had the right sign. Ten widths in GaN were within 11% on average, but their order was unreliable.", "cross_sections": "Missed badly. 30 of 44 got a value. The 16 that release under three times their relaxation energy were off by a median factor of 10, and by up to 10⁵. The other 14 were off by a median factor of about 6,000, and by up to 10¹⁰ or more, nearly all too low, as were all 7 at attractive centres.", "barriers": "Missed. The cross-sections' own had a value for only 11, which missed by 0.02 eV on average, or as much as their size. Of the 16 classical barriers on the curves, 8 were under 0.1 eV, and the rest were 0.12 to 2.3 eV. So a high barrier or a small cross-section here doesn't show that the real capture is slow."}, "known_error": "A random sample, of 69 levels of 25 defects, was repeated in HSE06 in a cell about twice as large, at one k-point. In gaps over 2 eV the levels moved by 0.3% of the gap on average, the relaxation energies by 1.5% of their mean and the barriers by 5% of theirs. In narrower gaps those were 1.3%, 7% and 27%, the last mostly in a few cases. Cross-sections typically moved under twofold, but at worst by over 10⁵ (in Ge). By the later, fuller set of those repeats, about one in nine distances between the minima, and one in seven Huang–Rhys factors, moved by 10% or more. Searching 26 crossings in all coordinates changed their barriers by about 20% of their mean, and lowered 5 by over 0.1 eV. In a small cell, VASP's HSE06 repeated 172 sums of the two relaxation energies to 0.3% of their mean in the wider gaps, and to 0.5% in the narrower. In one more it ended in another electronic state, and was 55% higher. A barrier that rests on an extended curve is rough. Searching 61 defects again, with three times the random moves, found a lower state at 7 of their 183 stable charges (4%).", "definitions": "Q is the mass-weighted distance along the straight line from the higher charge's minimum (x = 0) to the lower's (x = 1). A charge's relaxation energy is its energy at the other's structure above its own minimum. Its phonon energy is from the cell's curvature along Q about that minimum, and its Huang–Rhys factor counts the phonons in its relaxation. A barrier on the curves is the least classical energy at which the two states meet, with the carrier at its band's edge. Tunnelling or a crossing off the line can make a real activation energy far lower, and a repulsive centre's field adds to it. Marcus's is (released − λ)²/4λ, for the mean relaxation energy λ, where the two are within twofold. A capture is inverted if it releases more than the final charge's relaxation energy. Light's energies are vertical ones, between the level and that band's edge. They're given where they lie in the gap and both charges keep the carrier on the defect, and don't show that it glows. A width is at half height, for a Gaussian. It takes one vibration along the line for all those in the cell, and so is narrower than they would give wherever soft and stiff ones both take part. A cross-section is for direct capture by many phonons alone, into one final structure, and is the coefficient over √(3kT/m), with the density-of-states mass. It leaves out capture through excited or hydrogen-like states, other vibrations, Auger capture and light, so a real one can be far larger. The carrier is taken to be in its band, though many oxides trap holes by themselves. A host's atom between the sites, with an empty site beside it, has sometimes just swung aside by about 1 Å, with its bonds whole. A small v is a vacancy.", "notes_with_values_in_HSE06_unless_they_name_another_method": ["Some of these results are doubtful; see the notes after them."], "band_gap_eV": {"HSE06": 8.11, "DD-r²SCAN": 10.15, "HISS": 9.45, "r²SCAN": 7.15}, "level_above_valence_band_eV": {"HSE06": 1.94, "DD-r²SCAN": 2.87, "HISS": 2.34, "r²SCAN": 1.43}, "distance_between_the_minima_u½Å": {"HSE06": 1.73, "DD-r²SCAN": 1.9, "HISS": 1.89, "r²SCAN": 1.01}, "longest_move_of_an_atom_Å": {"HSE06": 0.16, "DD-r²SCAN": 0.19, "HISS": 0.19, "r²SCAN": 0.09}, "part_of_each_relaxation_energy_from_ions_beyond_the_cell_eV": 0.39, "states": [{"charge": -1, "net_spin_μB": 1, "structure_in_HSE06": "One Ca lies 0.33 Å from a 6-fold site of Al, with 6 O at 2.08 to 2.34 Å. One Zn lies on a 6-fold site of Al, with 6 O at 1.90 to 2.34 Å. Those two atoms are 3.39 Å apart.", "relaxation_energy_eV": {"HSE06": 1.03, "DD-r²SCAN": 1.27, "HISS": 1.24, "r²SCAN": 0.75}, "phonon_energy_meV": {"HSE06": 46, "DD-r²SCAN": 48, "HISS": 48, "r²SCAN": 57}, "Huang_Rhys_factor": {"HSE06": 17.0, "DD-r²SCAN": 22.0, "HISS": 21.0, "r²SCAN": 9.9}}, {"charge": -2, "net_spin_μB": 0, "structure_in_HSE06": "One Ca lies on a 6-fold site of Al, with 6 O at 2.05 to 2.30 Å. One Zn lies on a 6-fold site of Al, with 6 O at 1.94 to 2.26 Å. Those two atoms are 3.41 Å apart.", "relaxation_energy_eV": {"HSE06": 1.47, "DD-r²SCAN": 1.65, "HISS": 1.67, "r²SCAN": 0.87}, "phonon_energy_meV": {"HSE06": 55, "DD-r²SCAN": 55, "HISS": 55, "r²SCAN": 62}, "Huang_Rhys_factor": {"HSE06": 23.0, "DD-r²SCAN": 27.0, "HISS": 27.0, "r²SCAN": 11.0}}], "electron_capture": {"reaction": "Ca_Al–Zn_Al(-1) + e⁻ → Ca_Al–Zn_Al(-2)", "centre": "repulsive", "energy_released_eV": {"HSE06": 6.18, "DD-r²SCAN": 7.28, "HISS": 7.1, "r²SCAN": 5.72}, "barrier_on_the_curves_eV": {"HSE06": "over 2.5", "DD-r²SCAN": "over 2.5", "HISS": "over 2.5", "r²SCAN": "over 2.5"}, "Marcus's_barrier_eV": {"HSE06": "over 2.5", "DD-r²SCAN": "over 2.5", "HISS": "over 2.5", "r²SCAN": "over 2.5"}, "emitted_light_eV": {"HSE06": 4.71, "DD-r²SCAN": 5.63, "HISS": 5.43, "r²SCAN": 4.85}, "its_width_at_0_K_eV": {"HSE06": 0.79, "DD-r²SCAN": 0.81, "HISS": 0.82, "r²SCAN": 0.65}, "absorbed_light_that_frees_the_carrier_eV": {"HSE06": 7.2, "DD-r²SCAN": 8.55, "HISS": 8.34, "r²SCAN": 6.48}, "doubts_on_the_cross_section": "In HSE06 the capture releases over three times its relaxation energy, where one vibration gives far too little, and other routes usually take over.", "direct_multiphonon_cross_section_at_300_K_cm²": {"HSE06": "under 1e-24", "DD-r²SCAN": "under 1e-24", "HISS": "under 1e-24", "r²SCAN": "under 1e-24"}, "in_HSE06": {"coupling_eV_per_u½Å": 0.014, "coupling_taken_at": "Ca_Al–Zn_Al(-2)", "Sommerfeld_factor_at_300_K": 0.011}}, "hole_capture": {"reaction": "Ca_Al–Zn_Al(-2) + h⁺ → Ca_Al–Zn_Al(-1)", "centre": "attractive", "energy_released_eV": {"HSE06": 1.94, "DD-r²SCAN": 2.87, "HISS": 2.34, "r²SCAN": 1.43}, "barrier_rests_on_an_extended_curve_in": "DD-r²SCAN", "Marcus's_barrier_eV": {"HSE06": 0.1, "DD-r²SCAN": 0.34, "HISS": 0.14, "r²SCAN": 0.12}, "emitted_light_eV": {"HSE06": 0.91, "DD-r²SCAN": 1.6, "HISS": 1.1, "r²SCAN": 0.67}, "its_width_at_0_K_eV": {"HSE06": 0.57, "DD-r²SCAN": 0.6, "HISS": 0.6}, "absorbed_light_that_frees_the_carrier_eV": {"HSE06": 3.41, "DD-r²SCAN": 4.52, "HISS": 4.01, "r²SCAN": 2.3}, "doubts_on_the_cross_section": "An attractive centre often captures much faster through its hydrogen-like states.", "direct_multiphonon_cross_section_at_300_K_cm²": {"HSE06": 1.7e-16, "DD-r²SCAN": 3.4e-19, "HISS": 3.9e-17, "r²SCAN": 6e-16}, "its_range_among_the_hybrids_in_decades": 2.7, "in_HSE06": {"coupling_eV_per_u½Å": 0.01, "coupling_taken_at": "Ca_Al–Zn_Al(-1)", "Sommerfeld_factor_at_300_K": 31.0, "coefficient_at_300_K_cm³_per_s": 1.4e-09, "cross_section_cm²": {"150 K": 2.8e-16, "450 K": 1.7e-16}, "its_activation_energy_near_300_K_eV": -0.01}}, "agreement_between_methods": {"the_level_lies": {"in the gap's lower half": "HSE06, DD-r²SCAN, HISS and r²SCAN"}, "the_lower_barrier_on_the_curves_is": {"the hole's": "HSE06, DD-r²SCAN, HISS and r²SCAN"}, "the_electron's_capture_is": {"inverted": "HSE06, DD-r²SCAN, HISS and r²SCAN"}, "the_hole's_capture_is": {"inverted": "HSE06, DD-r²SCAN, HISS and r²SCAN"}, "range_of_λ_among_the_hybrids_as_percent_of_its_mean": 16}, "atoms_in_HSE06": {"orbital_that_takes_the_carrier": "By Löwdin's projections at x = 0.5 and one k-point, which can make like atoms differ, it has 40% on O10 (mostly p) and 37% on O4 (mostly p), and 1% on the half of the atoms that is furthest from the defect.", "bonds_and_near_distances_that_change_most_Å_from_-1_to_-2": ["O4–O10 2.20 → 2.43", "Al2–O10 1.913 → 1.782", "Al3–O4 1.840 → 1.757", "Al4–O13 1.908 → 1.985", "O10–Zn1 2.337 → 2.261", "O4–Ca1 2.122 → 2.052", "Al1–O12 1.825 → 1.890"], "columns": "atom | place at x = 0, in Å from the defect's middle | move to x = 1, in Å | moments at x = 0 and 1, in μB | Bader charges likewise", "nearest_atoms": ["Ca1 | -0.02 -1.33 -1.06 | 0.03 -0.06 -0.04 | 0.02 0.00 | 1.54 1.53", "Zn1 | 0.02 1.33 1.06 | -0.04 0.01 -0.10 | 0.02 0.00 | 1.38 1.38", "O1 | 0.80 2.95 1.67 | 0.00 -0.01 0.00 | 0.00 0.00 | -1.63 -1.64", "O2 | 1.02 -0.21 1.63 | 0.00 0.02 0.01 | 0.00 0.00 | -1.64 -1.65", "O3 | -1.82 1.22 1.72 | 0.00 0.00 0.00 | 0.00 0.00 | -1.64 -1.65", "O4 | -0.95 0.51 -0.54 | 0.01 -0.16 -0.02 | 0.39 0.00 | -1.29 -1.60", "O5 | 1.97 -1.56 -0.49 | 0.02 0.00 0.01 | 0.00 0.00 | -1.68 -1.68", "O6 | -1.07 -3.04 -0.49 | -0.01 -0.02 0.01 | 0.00 0.00 | -1.68 -1.68", "O7 | 1.51 1.29 -0.62 | 0.02 0.00 0.01 | 0.00 0.00 | -1.68 -1.68", "O8 | 0.73 -0.06 -2.80 | -0.01 0.00 0.00 | 0.00 0.00 | -1.69 -1.69", "O9 | -1.53 -1.44 -2.77 | -0.01 -0.03 -0.02 | 0.00 0.00 | -1.69 -1.69", "O10 | -0.75 2.69 -0.67 | 0.03 0.07 0.02 | 0.47 0.00 | -1.29 -1.69", "O11 | 0.79 -2.72 -2.76 | 0.02 -0.01 -0.02 | 0.00 0.00 | -1.69 -1.69", "Al1 | 0.04 1.38 -1.91 | -0.05 -0.01 0.11 | 0.01 0.00 | 2.59 2.59", "Al2 | 0.04 4.10 0.36 | -0.02 -0.02 -0.06 | 0.01 0.00 | 2.59 2.59", "Al3 | -2.48 0.03 0.37 | 0.05 -0.01 -0.04 | 0.01 0.00 | 2.59 2.59", "Al4 | -2.44 2.69 -1.43 | 0.08 0.02 0.05 | 0.01 0.00 | 2.59 2.58", "O12 | 0.94 2.73 -2.73 | 0.00 -0.02 0.01 | 0.00 0.00 | -1.73 -1.73", "O13 | -3.86 2.70 -2.71 | 0.01 0.01 0.01 | 0.00 0.00 | -1.73 -1.73"]}, "curves_in_HSE06": {"columns": "x | Q in u½Å | the cell's energy in eV above its own minimum, of Ca_Al–Zn_Al(-1) | of Ca_Al–Zn_Al(-2). Brackets mark a point that the curve leaves out, as one charge's electrons are changing their state there or before it, and a dash one that wasn't obtained.", "points": ["-1.73 | -2.99 | 2.615 | 8.052", "-1.29 | -2.23 | 1.412 | 5.642", "-0.86 | -1.49 | 0.612 | 3.717", "-0.44 | -0.76 | 0.153 | 2.213", "0.00 | 0.00 | 0.000 | 1.074", "0.25 | 0.43 | 0.046 | 0.605", "0.50 | 0.87 | 0.178 | 0.270", "0.75 | 1.30 | 0.379 | 0.068", "1.00 | 1.73 | 0.630 | 0.000", "1.36 | 2.35 | 1.070 | 0.143", "1.74 | 3.01 | (1.686) | 0.605", "2.12 | 3.66 | – | 1.407", "2.51 | 4.34 | – | 2.610"]}, "host_crystal": {"primitive_cell_Å": ["-4.7596 0.0000 0.0000", "2.3798 -4.1219 0.0000", "-2.3798 1.3740 4.3321"], "supercell_matrix": [[-2, -3, -1], [0, 2, -1], [3, 0, -1]], "nearest_image_Å": 12.7, "means_over_directions_in_r²SCAN": {"optical_permittivity": 3.1, "static_permittivity": 10.1, "mean_longitudinal_optical_phonon_meV": 108}, "masses_of_one_band_and_valley_in_HSE06": {"electron": {"density_of_states": 0.38, "harmonic_mean": 0.38}, "hole": {"density_of_states": 2.1, "harmonic_mean": 0.9}}}, "notes_on_the_results": {"notes_with_values_in_HSE06_unless_they_name_another_method": ["This Ca_Al–Zn_Al(-2) lies 0.04 eV above the lowest that was found at that charge. The level between the two charges' lowest states is at 1.90 eV from the valence band's edge.", "In the search for starts this pair at -2 lay above its separated parts at every Fermi level, so there it isn't bound, and would last only while they can't move."]}, "run_times": ["HSE06 relaxation and search for lower electronic states in our DFT code, 3 runs (190 atoms): 20 to 28 s each on one H100.", "HSE06 in our DFT code: both charges' relaxations, the points of both curves, and the searches for lower electronic states (190 atoms): 149 s on one H100.", "HSE06 relaxation of the perfect supercell, and band edges in the primitive cell, in our DFT code (190 atoms): 22 s on one H200.", "HSE06 electron–phonon couplings with the band edges in our DFT code (190 atoms): 107 s on one H100.", "DD-r²SCAN in our DFT code: both charges' relaxations, the points of both curves, and the searches for lower electronic states (190 atoms): 209 s on one H100.", "DD-r²SCAN relaxation of the perfect supercell, and band edges in the primitive cell, in our DFT code (190 atoms): 14 s on one H200.", "HISS in our DFT code: both charges' relaxations, the points of both curves, and the searches for lower electronic states (190 atoms): 235 s on one H100.", "HISS relaxation of the perfect supercell, and band edges in the primitive cell, in our DFT code (190 atoms): 28 s on one H200.", "r²SCAN in our DFT code: both charges' relaxations, the points of both curves, and the searches for lower electronic states (190 atoms): 701 s on 32 vCPUs (AMD EPYC 9755).", "r²SCAN relaxation of the perfect supercell, and band edges in the primitive cell, in our DFT code (190 atoms): 12 s on 32 vCPUs (AMD EPYC)."]}